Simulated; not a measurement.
{"formula": "Sr2AlSbTe5", "space_group": "Cmc2_1", "property": "lattice thermal conductivity", "of": {"temperature_K": 300}, "method": {"name": "the phonons' Boltzmann equation with three-phonon, four-phonon and isotope scattering, and wave-like tunnelling between branches, on forces from r²SCAN+rVV10", "program": "The DFT code, phono3py 4.13 and FourPhonon 1.3, with our own scripts for the force constants", "known_error": "In our test of r²SCAN near 300 K on 44 crystals that are bonded in three dimensions, it lay typically 13% above single crystals' measured values and 50% above polycrystals', and one in ten was off by a factor of 2."}, "notes": ["The crystal is taken as perfectly ordered, and any mixing of its elements on one kind of site, as in a solid solution, would usually lower the conductivity, and greatly if their masses differ widely.", "The conductivity is a mean over directions, for the perfect lattice as it is at 0 K, whether or not that survives to this temperature.", "The force constants were fitted to the forces in 78 randomly displaced supercells, with Born charges found by perturbation theory with r²SCAN.", "The strongest bonds set the cubic forces' share, which says little of a loosely held atom.", "The carriers' medians are weighted by the heat that each mode carries, and that of the free path needn't be the product of the other two. These medians follow whichever modes still carry the heat, so more scattering can raise them.", "The carriers' speed along a direction is only its part that way, and the figures that name no direction are of the mean.", "Branches are counted from the lowest at each wavevector.", "The phonons' mesh has 390 wavevectors, and a listed mode's share of the heat is that of all its equivalent wavevectors together. The modes nearest Γ also stand for the longer waves that the mesh misses, so their shares, and those of the lowest frequencies, depend on the mesh.", "Tunnelling between branches is in the conductivity, and is left out of the shares of the heat and of the medians.", "An element's sites are numbered in the order in which the structure lists them.", "Wavevectors q are in the reciprocal axes of the conventional cell.", "The values leave out spin–orbit coupling.", "The remaining notes are on the crystal's structure and ground state.", "The gap in r²SCAN+rVV10 is typically 20 to 30% too narrow, by our tests."], "values": {"conductivity_W_per_m_K": 0.94, "conductivity_by_axis_W_per_m_K": {"a": 1.6, "b": 0.52, "c": 0.69}, "isotopically_pure_conductivity_W_per_m_K": 0.94, "conductivity_in_100_nm_grains_W_per_m_K": 0.8, "conductivity_by_axis_within_one_100_nm_grain_W_per_m_K": {"a": 1.4, "b": 0.42, "c": 0.57}, "frequency_below_which_heat_is_carried_in_100_nm_grains_cm-1": {"50%": 38, "90%": 111}, "percent_of_heat_by_the_lowest_three_branches_in_100_nm_grains": 43, "lattice_thermal_diffusivity_mm2_per_s": 0.77, "isochoric_heat_capacity_MJ_per_m3_K": 1.21, "heat_carriers": {"median_free_path_nm": 11, "median_speed_km_per_s": 1.4, "median_lifetime_ps": 7.6, "percent_of_heat_capacity_that_carries_half_the_heat": 1.6}, "heat_carriers_along_the_best_direction": {"median_speed_km_per_s": 1.1, "median_lifetime_ps": 6.1, "percent_of_heat_capacity_that_carries_half_the_heat": 2.0}, "heat_carriers_along_the_worst_direction": {"median_speed_km_per_s": 1.1, "median_lifetime_ps": 12, "percent_of_heat_capacity_that_carries_half_the_heat": 0.25}, "frequency_below_which_heat_is_carried_cm-1": {"50%": 32, "90%": 100}, "percent_of_heat_by_frequency_cm-1": {"0 to 20": 26, "20 to 40": 34, "40 to 60": 15, "60 to 80": 10, "80 to 100": 5, "100 to 120": 3, "120 to 140": 2, "140 to 160": 1, "over 160": 4}, "percent_of_heat_by_branch": {"1": 20, "2": 18, "3": 12, "4": 11, "5": 3, "6": 4, "7 to 54": 33}, "modes_that_carry_the_most_heat": [{"branch": 1, "at": "q = (1/13, 0, 1/5)", "equivalent_wavevectors": 4, "frequency_cm-1": 13, "speed_km_per_s": 1.9, "lifetime_ps": 62, "percent_of_heat": 3.2}, {"branch": 3, "at": "q = (0, 0, 1/5)", "equivalent_wavevectors": 2, "frequency_cm-1": 14, "speed_km_per_s": 2.8, "lifetime_ps": 35, "percent_of_heat": 2.0}, {"branch": 3, "at": "q = (0, 1/3, 1/5)", "equivalent_wavevectors": 4, "frequency_cm-1": 23, "speed_km_per_s": 2.7, "lifetime_ps": 18, "percent_of_heat": 1.9}, {"branch": 2, "at": "q = (0, 1/3, 0)", "equivalent_wavevectors": 2, "frequency_cm-1": 11, "speed_km_per_s": 1.8, "lifetime_ps": 59, "percent_of_heat": 1.8}, {"branch": 2, "at": "q = (1/13, 1/3, 1/5)", "equivalent_wavevectors": 8, "frequency_cm-1": 18, "speed_km_per_s": 1.8, "lifetime_ps": 21, "percent_of_heat": 1.8}, {"branch": 1, "at": "q = (1/13, 0, 0)", "equivalent_wavevectors": 2, "frequency_cm-1": 11, "speed_km_per_s": 1.9, "lifetime_ps": 45, "percent_of_heat": 1.7}, {"branch": 4, "at": "q = (1/13, 1/3, 1/5)", "equivalent_wavevectors": 8, "frequency_cm-1": 32, "speed_km_per_s": 2.7, "lifetime_ps": 8.4, "percent_of_heat": 1.7}, {"branch": 4, "at": "q = (1/13, 1/3, 0)", "equivalent_wavevectors": 4, "frequency_cm-1": 27, "speed_km_per_s": 3.0, "lifetime_ps": 12, "percent_of_heat": 1.6}], "heat_capacity_weighted_anharmonic_linewidth_percent_of_frequency": 2.3, "cubic_forces_at_classical_thermal_displacements_percent_of_harmonic": 21, "four_phonon_percent_of_heat_carrying_phonons_scattering": 10, "tunnelling_percent_of_conductivity": 18}, "structure": {"cell": {"a": 4.372, "b": 19.714, "c": 13.8}, "sites": [["Sr", "4a", 0, 0.1125, 0], ["Sr", "4a", 0, 0.1264, 0.3609], ["Al", "4a", 0, 0.4395, 0.2542], ["Sb", "4a", 0, 0.2086, 0.656], ["Te", "4a", 0, 0.0403, 0.646], ["Te", "4a", 0, 0.2843, 0.0069], ["Te", "4a", 0, 0.3129, 0.3184], ["Te", "4a", 0, 0.3545, 0.6786], ["Te", "4a", 0, 0.4952, 0.9157]], "relaxed_in": "r²SCAN+rVV10", "starting_structure": "a calculated one from the Alexandria database"}, "ground_state": {"method": "r²SCAN+rVV10", "program": "dft", "energy_above_hull_meV_per_atom": 20, "magnetic_order": "none"}, "notes_on_the_results": {"notes": ["The conductivity would be 11% higher without four-phonon scattering, and 2% lower in the relaxation-time approximation.", "Our own correction for the longest sound waves, which phono3py's mesh samples poorly, gives 9% of the conductivity.", "The grains' walls are taken to scatter every phonon. The conductivity in grains includes 0.17 W/(m K) of tunnelling, which was calculated again with the walls' scattering added to the modes' widths. The values by axis within one grain include tunnelling.", "Tunnelling isn't calculated again for the mean values without four-phonon scattering and with one isotope of each element, but is held at 0.16 W/(m K).", "By the fitted force constants, the lowest optical mode at Γ is 21 cm⁻¹, with 72% of its kinetic energy on Te (36% on Te1 and 13% on Te5), 13% on Sr and 12% on Sb; and the lowest mode of the waves that double the cell, at q = (0, 0, 1/2), is 19 cm⁻¹, moving the atoms mostly along b, with 68% of its kinetic energy on Te (19% on Te1 and 15% on Te4), 16% on Sr and 13% on Sb. Under 40 cm⁻¹ the fit can be off by tens of cm⁻¹, and can hide a weak instability. A mode can be low because its atoms are heavy, so these shares needn't show which atom is held most loosely.", "A separate calculation of its harmonic spectrum, by frozen waves, found no imaginary mode at its own wavevectors."]}, "run_times": {"this_property": ["Drawing of randomly displaced supercells: 1 s on 4 vCPUs (Intel Xeon).", "r²SCAN+rVV10 single point, 82 runs: from 9 s (54 atoms, 4 k-points) to 2.6 min (90 atoms, 4 k-points) on 16 vCPUs, summing to 59 min.", "r²SCAN DFPT permittivity and Born charges with their ground state (18 atoms, 24 k-points, 162-point k-mesh for the density and further k-points of its own for the field's response): 4.6 min on 16 vCPUs (Intel Xeon).", "phono3py and FourPhonon, phonon Boltzmann transport with three-phonon scattering and randomly sampled four-phonon processes, after a fit of force constants to given forces (18 atoms, 390 three-phonon q-points): 5.0 min on 16 vCPUs (AMD EPYC).", "Together these used 18 vCPU-hours."]}}